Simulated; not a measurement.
{"formula": "Y3O3Se", "space_group": "R-3", "property": "electric field gradients and quadrupole couplings", "method": {"name": "r²SCAN", "program": "dft", "known_error": "In our tests on 74 crystals, 83 quadrupole couplings of various elements lay typically 10% from the measured ones, and within 25% four times in five, though small ones can be far off."}, "notes": ["The gradients are for atoms at rest. Vzz is the tensor's principal value of largest size. A coupling is the size of eQVzz/h, for the isotope's tabulated quadrupole moment Q (Stone, IAEA, INDC(NDS)-0833, 2021)."], "structure": {"cell": {"a": 6.583, "c": 20.246}, "sites": [["Y", "18f", -0.0001, 0.3304, 0.4038], ["O", "18f", 0.0001, 0.3325, 0.6241], ["Se", "6c", 0, 0, 0.1667]], "relaxed_in": "r²SCAN", "starting_structure": "a calculated one from the Alexandria database"}, "values": {"sites": {"Y": {"Vzz_1e21_V_per_m2": 2.89, "asymmetry": 0.65}, "O": {"Vzz_1e21_V_per_m2": -1.55, "asymmetry": 0.45, "Vzz_axis": "along c (towards a neighbouring Y)", "isotope": "17O", "quadrupole_coupling_size_MHz": 0.96, "highest_NQR_line_MHz": 0.278}, "Se": {"Vzz_1e21_V_per_m2": 3.39, "asymmetry": 0.0}}}, "ground_state": {"method": "r²SCAN", "program": "dft", "energy_above_hull_meV_per_atom": 34, "magnetic_order": "none"}, "notes_on_the_results": {"notes": ["By Löwdin's projections, O's p orbital along the axis of Vzz holds 1.69 electrons, and the two across it 1.66 each on average. These counts move charge from anions to cations, so they compare only between sites with like neighbours, and to about 0.03 electron. In our tests an imbalance of under 0.2 electron followed the gradient poorly.", "The remaining notes are on the crystal's structure and ground state.", "At its size, the gap in r²SCAN is typically 20 to 40% too narrow, by our tests, and can be under half the real one."]}, "run_times": {"this_property": ["r²SCAN single point with electric field gradients (14 atoms, 196 k-points): 17 s on 4 vCPUs (AMD EPYC).", "r²SCAN single point (14 atoms, 196 k-points): 26 s on 4 vCPUs (AMD EPYC).", "Together these used 2.9 vCPU-minutes."]}}